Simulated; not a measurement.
{"formula": "Sr3SnO", "space_group": "Pm-3m", "property": "optical response and colour of a metal", "method": {"name": "r²SCAN+rVV10", "program": "dft", "known_error": "In our tests on 21 metals, its reflectance near 633 nm missed the measured one by 4 percentage points in the median, but by 19 to 28 in copper, TiN and AuAl₂, and in an earlier test by 38 in VN."}, "notes": ["The spectrum is that of independent particles, without local fields or spin–orbit coupling. The free electrons' damping isn't calculated, but taken as 0.1 eV. The transitions between bands are smeared by 0.1 eV, and their lifetimes, which would smooth peaks and dips, are left out.", "A reflectance is a flat surface's at normal incidence, and the colour is that of its mirror reflection in daylight. They and ε are means over polarisations. The film is free-standing and has that mean ε, and the sunlight is AM1.5G. The sphere is far smaller than the wavelength, and a value for a range is a mean over photon energy."], "caution": "Some of these results are doubtful; see the notes after them.", "values": {"unscreened_plasma_energy_of_free_electrons_eV": null, "lowest_plasmon_eV": null, "interband_onset_eV": null, "reflectance_percent": {"450 nm": 37, "550 nm": 34, "633 nm": 33, "650 nm": 33}, "permittivity_at_633_nm": {"ε1": 8.7, "ε2": 7.9}, "interband_ε2": {"0.5 eV": 7.9, "0.75 eV": 6.6, "1 eV": 7.0, "1.25 eV": 7.3, "1.5 eV": 7.5, "2 eV": 8.0, "3 eV": 11, "5 eV": 5.8}, "colour_CIELAB": {"L*": 65, "a*": 0, "b*": -4, "C*": 4}, "sunlight_absorbed_by_an_opaque_piece_percent": 65, "daylight_through_a_10_nm_film_percent": 43, "absorption_of_a_small_sphere_in_water_um2_per_um3": {"400 to 700 nm": 12, "700 to 1350 nm": 4.5}, "mean_interband_ε2_from_800_to_2500_nm": 7.1}, "structure": {"cell": {"a": 5.122}, "sites": [["Sr", "3c", 0, 0.5, 0.5], ["Sn", "1a", 0, 0, 0], ["O", "1b", 0.5, 0.5, 0.5]], "relaxed_in": "r²SCAN+rVV10", "starting_structure": "a guess, made by putting other elements into a known structure and scaling its cell"}, "ground_state": {"method": "r²SCAN+rVV10", "program": "dft", "energy_above_hull_meV_per_atom": 0, "magnetic_order": "none"}, "notes_on_the_results": {"notes": ["In this method it is a semimetal, whose few free carriers depend on how the Fermi level is smeared. Their plasma energy comes out about 0.2 eV, which is too rough to count as a value, and the plasmon gets none either.", "Up to 8 eV, the mean ε₂ of the transitions between bands has a local peak of 11 at 2.9 eV. It is already over 1 at 0.3 eV, the lowest energy that is looked at, so no onset is given.", "Between 0.5 and 5 eV, a small sphere of it in water absorbs with its most prominent peak at 4.68 eV, where its cross-section for each volume is 78 μm² per μm³ and ε is −0.93 + 5.1i. The sphere's plasmon needs ε₁ near −3.5 and a small ε₂.", "The remaining notes are on the crystal's structure and ground state.", "The crystal's relaxation began in space group Pnma with 20 atoms in the primitive cell, and ended within 0.03 Å of the higher symmetry of space group Pm-3m.", "The ground state's bands, in r²SCAN+rVV10, touch or overlap only slightly, and that functional can close a real gap."]}, "run_times": {"this_property": ["r²SCAN+rVV10 single point with independent-particle optics (5 atoms, 500 k-points, 53 empty bands): 2.6 min on 4 vCPUs (AMD EPYC)."]}}